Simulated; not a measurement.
{"step": "SiCl2I* → SiCl2* + I*", "face": "PtSi(011)", "about": "Part of a network of reactions for the thermal atomic layer deposition of PtSi on itself. The slab was cut from the crystal at rev-vdW-DF2's lattice (a = 5.657, b = 3.626, c = 5.967 Å), and is 8.2 Å thick, with its lowest 50% of atoms held and Si outermost. In rev-vdW-DF2 it had the lowest surface energy of 37 endings of 9 low-index faces that aren't polar, each in its smallest cell, at chemical potentials midway between those of the film's equilibria with its two neighbouring solids. In rev-vdW-DF2's tests of this slab with Cl, CO and an adatom, a finer k-mesh than the energies' moved an energy of adsorption by up to 0.02 eV (1.4%), and more held layers by 0.11 eV (9.7%), where the percentages are of those energies' mean size.", "method": "Plane-wave PAW DFT in our DFT code. rev-vdW-DF2 made the structures and vibrations, from starts that learned potentials proposed, and r²SCAN+rVV10, optB88-vdW and RPBE are single points on those structures. optB88-vdW is close kin to rev-vdW-DF2, so their agreement shows little, and RPBE has no dispersion, so it binds large fragments too weakly. A star marks what is adsorbed. Each fragment is alone in its cell on a clean face, where a film that grows is crowded and rough. Energies are electronic, with no zero-point energy unless they say so. The slab is Pt48Si48, with its lowest 48 atoms held, in a cell of 1.58 nm² by 25 Å, with a dipole correction. Its k-mesh is 2×2 shifted for structures and 2×2 shifted for energies, which are extrapolated from a Gaussian smearing of 0.2 eV. Each energy had a search for lower electronic states. rev-vdW-DF2's also tested for a magnet, and the other methods have spin only where it found one. Wavenumbers are with the slab held still, so by the reduced mass the stretch of a bond to one of its atoms is too low, by up to about half where that atom is much the lighter. Reactants and products are each at their lowest found, and apart, from runs that aren't among those timed here. Atoms count as bonded within 1.22 times the sum of their covalent radii plus 0.1 Å, and hollows of different stacking aren't told apart.", "search": "The learned potential PET-MAD began 18 scans and 40 guesses with the bonds half made, and refined the lowest, which it also tried at 24 other places. Another learned potential climbed from 32 copies of the lowest tops. DFT tried 2 of the lowest paths, and a lower one may exist. Moves between sites and conformers are taken to be faster than the step. One calculator jumped between all these structures, which is the likely cause of any warning on its trajectory's energy.", "known_errors": ["Against 15 barriers of small molecules on Ru, Rh, Ir and NiAl, derived from measurements (three are those of functionals that match molecular beams, one of them RPBE), the mean absolute error was 0.41 eV (46% of the mean size) in rev-vdW-DF2, 0.50 (55%) in r²SCAN+rVV10, 0.35 (39%) in optB88-vdW and 0.16 (18%) in RPBE. On average rev-vdW-DF2 put the 7 from the gas 0.56 eV (77%) too low, the 5 splittings on the surface 0.29 eV (31%) too low and the 3 recombinations 0.28 eV (22%) too high. In rev-vdW-DF2, 29 differences between them of over 0.2 eV (0.87 on average) were 58% off, and 86% had the right sign. So rev-vdW-DF2 missed our pass mark (0.2 eV and 25%, with differences under 50% off and 85% right in sign). RPBE met it. Trends between faces are barely tested. No measured case had a halogen, a precursor or a large ligand, or was on Mo or a silicide.", "A random 162 steps were searched again on PET-MAD alone, about three times as hard and from another seed. In rev-vdW-DF2 its top was over 0.1 eV lower (about 14% of a typical barrier) in 24, and that much higher in 11. Only 10 of the lower ones were converged saddles that lead to the products, and those were at most 0.5 eV lower.", "As a test of the program alone, VASP made r²SCAN+rVV10 single points on the same structures for 1099 steps of smaller fragments without spin. Its barriers differed from our DFT code's by a mean 0.004 eV (0.6% of their mean size), and by at most 0.03."], "outcome": "The top is a saddle that was converged on DFT's forces, with a negative curvature along its mode. DFT relaxations from its two sides gave the structures before and after it. Those could stop at 0.05 eV/Å, so either may be a shelf and no true minimum.", "top_above_the_reactants_eV": {"rev-vdW-DF2": 0.13, "r²SCAN+rVV10": 0.2, "optB88-vdW": 0.18, "RPBE": 0.48, "range": "0.35 eV, 141% of their mean size (0.07 eV without RPBE)"}, "reaction_energy_eV": {"rev-vdW-DF2": -0.43, "r²SCAN+rVV10": -0.42, "optB88-vdW": -0.39, "RPBE": -0.25, "range": "0.18 eV, 48% of their mean size (0.04 eV without RPBE)", "signs": "agree"}, "rates": {"about": "By transition-state theory, at kT/h over the highest in free energy of the top and the two sides, with no tunnelling, diffusion or count of equivalent paths. Where two fragments meet, a constant is per site, and is to be multiplied by both coverages. The adsorbate's atoms vibrate harmonically on a rigid slab, with imaginary modes and those under 50 cm⁻¹ raised to that, which understates the entropy of what is loosely bound.", "°C": [200, 300, 400], "forward": {"rev-vdW-DF2_zero_point_change_to_the_top_eV": -0.02, "rev-vdW-DF2_prefactor_over_the_top_at_300_°C_per_s": "3.3e+12", "log10_rate_constant_per_s": {"rev-vdW-DF2": [11.3, 11.6, 11.7], "r²SCAN+rVV10": [10.6, 11.0, 11.2], "optB88-vdW": [10.8, 11.1, 11.3], "RPBE": [7.6, 8.5, 9.1], "range": [3.7, 3.1, 2.6], "range_without_RPBE": [0.7, 0.6, 0.5]}}, "backward": {"rev-vdW-DF2_zero_point_change_to_the_top_eV": -0.01, "rev-vdW-DF2_prefactor_over_the_top_at_300_°C_per_s": "3.0e+12", "log10_rate_constant_per_s": {"rev-vdW-DF2": [6.6, 7.6, 8.4], "r²SCAN+rVV10": [6.0, 7.2, 8.0], "optB88-vdW": [6.4, 7.5, 8.2], "RPBE": [4.8, 6.2, 7.1], "range": [1.8, 1.4, 1.3], "range_without_RPBE": [0.6, 0.4, 0.4]}}}, "in_rev-vdW-DF2": {"apart": {"SiCl2I*": "Si to 1 Si", "SiCl2*": "Si to 2 Pt and 1 Si", "I*": "I to 1 Si"}, "along_the_path": {"before": {"eV_against_the_top_on_the_structures_mesh": -0.01, "parting_Si2–I4_Å": 2.76, "bonded": "Si to 1 Pt; I to 1 Si"}, "top": {"eV_against_the_top_on_the_structures_mesh": 0.0, "parting_Si2–I4_Å": 2.87, "bonded": "Si to 1 Pt and 1 Si; I to 1 Si"}, "after": {"eV_against_the_top_on_the_structures_mesh": -0.41, "parting_Si2–I4_Å": 4.12, "bonded": "Si to 1 Pt and 1 Si; I to 1 Si"}}, "at_the_top": {"bonds_to_the_slab_Å": {"Si2–Pt(s)": [2.38], "Si2–Si(s)": [2.93], "I4–Si(s)": [2.59]}, "own_bonds_Å": {"Cl1–Si2": 2.09, "Si2–Cl3": 2.08, "Si2–I4": 2.87}, "bader_charge_e": -0.04, "bader_charges_e": {"Cl1": -0.72, "Si2": 1.73, "Cl3": -0.73, "I4": -0.31}, "work_function_eV": {"clean": 5.07, "with_it": 5.04}, "d_band_centre_of_the_bonded_atoms_when_clean_eV": -3.52, "largest_move_of_a_slab_atom_Å": 0.22, "wavenumbers_cm-1": "41i 34 51 53 87 108 119 127 146 237 489 500", "structure_Å": "Cl1 0.00 0.00 3.06; Si2 -0.73 1.21 1.53; Cl3 -0.69 3.13 2.33; I4 -3.50 0.85 2.23; Pt(s) -0.36 0.61 -0.75; Si(s) 1.74 1.85 0.09; Si(s) -4.34 1.40 -0.16"}}, "run_times": ["a search for a fragment's poses with the learned potential PET-MAD (100 atoms): 547 s on 16 vCPUs (AMD EPYC).", "a search for a step's saddles with the learned potential PET-MAD (100 atoms): 493 s on 16 vCPUs (AMD EPYC).", "rev-vdW-DF2 search for a saddle and its ends in our DFT code, with the learned potential PET-MAD choosing the steps (100 atoms): 531 s on 16 vCPUs (AMD EPYC).", "rev-vdW-DF2 relaxation of a slab in our DFT code (96 atoms): 43 s on 16 vCPUs (AMD EPYC).", "rev-vdW-DF2 single point on a slab in our DFT code, with a search for lower electronic states, 3 runs (96 to 100 atoms): 25 to 544 s each on 16 vCPUs (AMD EPYC, Intel Xeon).", "r²SCAN+rVV10 single point on a slab in our DFT code, with a search for lower electronic states, 2 runs (96 to 100 atoms): 137 to 185 s each on 16 vCPUs (AMD EPYC).", "optB88-vdW single point on a slab in our DFT code, with a search for lower electronic states, 2 runs (96 to 100 atoms): 41 to 42 s each on 16 vCPUs (AMD EPYC).", "RPBE single point on a slab in our DFT code, with a search for lower electronic states, 2 runs (96 to 100 atoms): 25 to 31 s each on 16 vCPUs (AMD EPYC).", "searches for saddles and their ends with a learned potential, and not DFT (100 atoms): 17 s on one shared H100.", "rev-vdW-DF2 force constants of an adsorbate by finite differences in our DFT code (100 atoms): 578 s on 16 vCPUs (AMD EPYC)."]}